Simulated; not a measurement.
{"material": "amorphous Si₁O₁.₄₅N₀.₃₆ on In₂AsP", "family": "amorphous insulators on silicon, germanium and other cubic channels", "design": {"channel": "In2AsP", "host": "Si", "guest": "Si", "share": 0.4, "nitrogen": 0.2}, "what": "band alignment of amorphous Si₁O₁.₄₅N₀.₃₆ and In₂AsP(001), as the mean of 10 stacks", "method": "A stack is periodic, with two abrupt interfaces on In₂AsP(001), and has no native oxide, interlayer, hydrogen or fixed charge. Both of the channel's faces end in In. The insulator has just enough extra anions to take the electrons of the faces' cut bonds. The channel is an unstrained, ordered cell of eight atoms, and not a random alloy. The insulator was melted and quenched between the faces by the learned potential PET-MAD, with every mass set to 25 u, under restraints that keep the channel whole, its back bonds free of anions, the anions apart and the film unpolarised. Then r²SCAN relaxed it for up to about eight steps at one k-point, with the channel's inner planes held, and lined up the two sides by the potentials at their atoms. The insulator's edges are medians over 6 cells of the glass alone, which PET-MAD quenched and r²SCAN relaxed. They are from PBE0 with 1/ε∞ of exact exchange, in one snapshot of PET-MAD's zero-point and 300 K vibrations. The channel's edges are HSE06's at r²SCAN's lattice, with the valence edge raised as spin–orbit coupling raises r²SCAN's. The code is our DFT code, but for the channel's lattice and spin–orbit shift and the glass's ε∞, which are VASP's. The optical permittivity is from r²SCAN in VASP.", "check_against_measurements": {"summary": "This method failed its check, against internal photoemission from one group on 12 channels and photoemission from seven groups on silicon. Between channels, a change in the insulator's conduction edge over the channel's valence edge was 0.68 eV off (root mean square), where 0.5 was allowed and predicting no change gives 0.70. A change of insulator was 0.69 eV off for electrons, against 0.64, and 0.87 for holes, against 0.92. Without silica, both were about twice as far off as predicting no change. Against internal photoemission, the conduction edges of insulators other than silica lay 0.5 eV too low on silicon, on average, and 0.5 eV too high on germanium. Barriers for holes were 0.7 eV too high on average, and Al₂O₃'s and HfO₂'s on silicon 0.9 to 2.3 eV too high. Nine of the alloy channels weren't compared, SiGe among them. The channel's gap, which the barrier for electrons subtracts, is unchecked, as are the density, the permittivity and the bonds.", "properties": {}}, "caveats": ["The potential feels no long-range field, and it sets where the ions near the interface end up, and so the interface's dipole. Melting eight pairs again in r²SCAN moved their mean barriers by up to 0.7 eV, and the standard errors leave that out.", "A stack has a gap if r²SCAN gives it over 0.3 eV at its one k-point. The others are averaged in, and the mean is unsound if they are the majority.", "By our own rule, a cell is partly crystallised if its cations' strongest Bragg peak is over half a perfect crystal's. Glassy ones have 0.15 to 0.4 of it, and some lie between.", "The hybrid's gaps of these glasses can miss those of real films by about 2 eV either way. Silica's is 9.9 eV against a measured 8.9 (Afanas'ev and Stesmans, 2000)."], "percent_of_stacks_with_a_gap": 40.0, "channel_gap_ev": 0.743, "values": {"electron_barrier_ev": null, "hole_barrier_ev": null, "insulator_gap_ev": 7.398, "density_g_cm3": 2.407, "optical_permittivity": 2.474}, "standard_errors_of_sampling": {"electron_barrier_ev": 0.238, "hole_barrier_ev": 0.225, "insulator_gap_ev": 0.195, "density_g_cm3": 0.061, "optical_permittivity": 0.042}, "standard_deviation_between_stacks_ev": 0.64, "with_the_glass_edges_from": {"r2scan": {"electron_barrier_ev": null, "hole_barrier_ev": null}, "hse06": {"electron_barrier_ev": null, "hole_barrier_ev": null}, "dielectric_dependent_pbe0_at_rest": {"electron_barrier_ev": null, "hole_barrier_ev": null}}, "partly_crystallised_but_counted_with_the_rest": {"stacks": "0 of 10", "cells_of_the_glass": "0 of 6"}, "definitions": "The barrier for holes is the channel's valence edge less the insulator's, and that for electrons is the insulator's conduction edge less the channel's. By our own rule, the glass's valence edge passes over one filled level for every 20 anions, which in oxides usually puts it 0.2 to 0.7 eV under the highest, and with nitrogen can put it further. Its conduction edge passes over up to as many empty levels that are spread over fewer than ten atoms.", "notes_on_the_results": {"why_null": "Most of this design's stacks have no gap, so charge can cross their interfaces and pin the line-up. The mean barriers are left null, as are those of each stack with no gap."}, "run_times": ["r²SCAN and HSE06 on the channel's crystal in our DFT code (8 atoms): 118 s on 16 vCPUs (AMD EPYC).", "melt, quench and vibrations of the glass with PET-MAD, 6 runs (121 atoms): 1,526 to 1,768 s each on 4 vCPUs (Intel Xeon).", "r²SCAN relaxation of the glass in our DFT code, 6 runs (121 atoms): 119 to 493 s each on 16 vCPUs (AMD EPYC, Intel Xeon).", "levels of the glass in our DFT code, once with HSE06 and twice with dielectric-dependent PBE0, 6 runs (121 atoms): 172 to 542 s each on 16 vCPUs (AMD EPYC, Intel Xeon).", "melt and quench of the insulator on the channel with PET-MAD, 10 runs (271 atoms): 599 to 2,155 s each on 16 vCPUs (AMD EPYC, Intel Xeon).", "r²SCAN relaxation of the stack in our DFT code, 10 runs (271 atoms): 300 to 560 s each on 16 vCPUs (AMD EPYC, Intel Xeon)."]}